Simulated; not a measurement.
{"formula": "TaMnB2", "space_group": "Pnma", "property": "Bader charges", "method": {"name": "r²SCAN, with Bader's analysis of the density", "program": "our DFT code", "known_error": "In our tests on over 100 crystals, our DFT code's and VASP's mean charges of an element differed by 0.01 e in the median, and by about 0.3 e at most, in perchlorates, where our DFT code's match a calculation with all the electrons."}, "notes": ["A Bader charge is not an oxidation state: in a salt it's usually smaller, and in an alloy it also counts how the atoms share the space.", "Our own script averages the atoms' charges, and gives any maximum of the density on a bond between two like atoms of a non-metal or metalloid to those atoms.", "Electrons between the atoms, as in an electride, count as an atom's unless the density has a maximum there.", "The values leave out spin–orbit coupling.", "The remaining notes are on the crystal's structure and ground state.", "r²SCAN can give a metal moments that are too large, or that the real one lacks, and can choose the wrong order."], "structure": {"cell": {"a": 6.149, "b": 3.063, "c": 8.288}, "sites": [["Ta", "4c", 0.1362, 0.25, 0.1311], ["Mn", "4c", 0.4899, 0.25, 0.8919], ["B", "4c", 0.1616, 0.25, 0.8282], ["B", "4c", 0.2447, 0.25, 0.4224]], "relaxed_in": "r²SCAN", "starting_structure": "a calculated one from the Alexandria database"}, "values": {"mean_charges_e": {"Ta": 1.52, "Mn": 0.31, "B": -0.92}, "mean_basin_volumes_Å3": {"Ta": 12.0, "Mn": 9.7, "B": 8.7}}, "ground_state": {"method": "r²SCAN", "program": "our DFT code", "energy_above_hull_meV_per_atom": 101, "magnetic_order": "antiferromagnetic"}, "run_times": {"this_property": ["Our DFT code, r²SCAN single point with Bader charges (16 atoms, 560 k-points, spin-polarised): 57 s on 16 vCPUs (AMD EPYC)."]}}